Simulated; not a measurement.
{"formula": "RbCuGa2Br8", "space_group": "P-3", "property": "band gap", "method": {"name": "HSE06, without phonons or spin–orbit coupling, but for the values that name the coupling", "program": "dft", "known_error": "In our tests on 80 compounds of Cu or Ag, HSE06 missed the measured gap by 0.35 eV on average, and was usually too narrow."}, "notes": ["The remaining notes are on the crystal's structure and ground state.", "r²SCAN binds monovalent Cu in halides too weakly against divalent Cu and the metal, by 0.3 to 0.5 eV for each Cu atom in our tests against measurement. So it makes the real CuCl, CuBr and CuI unstable, and halides with less Cu too stable."], "structure": {"cell": {"a": 6.591, "c": 9.33}, "sites": [["Rb", "1a", 0, 0, 0], ["Cu", "1b", 0, 0, 0.5], ["Ga", "2d", "1/3", "2/3", 0.2559], ["Br", "2d", "1/3", "2/3", 0.0053], ["Br", "6g", -0.0024, 0.3223, 0.3318]], "relaxed_in": "r²SCAN+rVV10", "starting_structure": "a calculated one from the Alexandria database"}, "values": {"band_gap_eV": 3.12, "gap_type": "indirect", "valence_top_at": "M", "conduction_bottom_at": "Γ", "least_direct_gap_eV": 3.16, "least_direct_gap_at": "Γ", "band_gap_with_spin_orbit_eV": 3.1}, "ground_state": {"method": "r²SCAN+rVV10", "program": "dft", "energy_above_hull_meV_per_atom": 23, "band_gap_eV": 1.79, "magnetic_order": "none"}, "notes_on_the_results": {"notes": ["The gap with spin–orbit coupling is HSE06's, less the 0.02 eV that the coupling takes from the gap in r²SCAN on this structure."]}, "run_times": {"this_property": ["HSE06 single point (12 atoms, 24 k-points): 12 s on 16 vCPUs (Intel Xeon).", "r²SCAN single point, 2 runs (12 atoms): 15 s (24 k-points) and 29 s (150 k-points) on 4 vCPUs (Intel Xeon).", "r²SCAN single point with band energies, 2 runs (12 atoms, 24 k-points): 9 s (bands at 10 k-points) and 23 s (bands at 38 k-points) on 4 vCPUs (Intel Xeon).", "r²SCAN+SOC single point with band energies (12 atoms, 24 k-points, with a search for the band edges over many further k-points): 18 s on 16 vCPUs (Intel Xeon).", "Together these used 13 vCPU-minutes.", "Of these, the runs added for a study of the band edges with spin–orbit coupling (methods run: r²SCAN, r²SCAN+SOC) used 9.9 vCPU-minutes.", "A calculation may also rest on runs that weren't added for it."]}}